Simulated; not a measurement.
{"formula": "BaMn2(P2O7)2", "space_group": "P-1", "property": "core-level binding energy in X-ray photoemission", "of": {"line": "P 2p3/2"}, "method": {"name": "r²SCAN+U (U = 1.7 eV on Mn) without the valence electrons' spin–orbit coupling, with a core electron taken out of one atom in a supercell of 84 atoms, and the valence electrons relaxed (ΔSCF)", "program": "dft", "known_error": "We have set no line with a U against a measurement. Without one, r²SCAN's own energies in crystals with a gap were usually too high, by up to 1.3 eV for a 1s line and 3.8 for others."}, "notes": ["The spins were started in the crystal's antiferromagnetic order.", "Counted from the valence band's top, an energy tells as much of that top as of the atom's charge, and a spectrum that is counted from the Fermi level would lie higher.", "The sites of P are numbered as the structure lists them, and a value without a site is the mean over its atoms.", "The energies are the calculation's own, with no measured line to set their scale. In the supercell, the DFT code's search for a lower state of the electrons was off. Satellites, vibrations and surfaces are left out.", "The remaining notes are on the crystal's structure and ground state.", "In our tests on oxides, the gap in r²SCAN with a U missed measured ones by 0.5 eV on average, and was about as often too wide as too narrow.", "r²SCAN+U can choose the wrong magnetic order, or give one to a crystal that really has none."], "structure": {"cell": {"a": 6.038, "b": 6.101, "c": 8.196, "alpha": 96.87, "beta": 100.2, "gamma": 105.08}, "sites": [["Ba", "1a", 0, 0, 0], ["Mn", "2i", 0.3798, 0.6918, 0.2324], ["P", "2i", 0.1764, 0.4697, 0.8028], ["P", "2i", 0.4797, 0.2448, 0.3356], ["O", "2i", 0.0726, 0.6872, 0.269], ["O", "2i", 0.2028, 0.647, 0.9546], ["O", "2i", 0.2558, 0.6036, 0.6566], ["O", "2i", 0.3164, 0.3664, 0.2372], ["O", "2i", 0.3288, 0.3059, 0.836], ["O", "2i", 0.4339, 0.0157, 0.2172], ["O", "2i", 0.4532, 0.2299, 0.5105]], "relaxed_in": "r²SCAN+U (U = 1.7 eV on Mn)", "starting_structure": "a guess, made by putting other elements into another crystal's structure, and relaxing or resizing it with learned potentials"}, "values": {"binding_energy_from_the_valence_band_top_eV": 133.45, "binding_energy_from_the_valence_band_top_by_site_eV": {"P1": 133.43, "P2": 133.47}, "counted_from": "the valence band's top"}, "ground_state": {"method": "r²SCAN+U", "program": "dft", "energy_above_hull_meV_per_atom": 0, "magnetic_order": "antiferromagnetic"}, "notes_on_the_results": {"notes": ["The same calculation in plain r²SCAN gives a mean of 133.96 eV.", "The hole leaves the supercell charged. The DFT code adds 0.58 eV for its periodic images, with the electrons' permittivity of 2.9 to 3.9 that it gives in PBEsol+U."]}, "run_times": {"this_property": ["r²SCAN+U single point (21 atoms, 48 k-points, spin-polarised): 30 s on 16 vCPUs (Intel Xeon).", "PBEsol+U DFPT permittivity and Born charges with their ground state (21 atoms, 75 k-points, further k-points of its own for the field's response, spin-polarised): 1.9 min on 16 vCPUs (Intel Xeon).", "pydefect, image-charge correction: 1 s on 4 vCPUs (AMD EPYC).", "r²SCAN+U ΔSCF core-level binding energy from a ground state and a core-hole run, 2 runs (84 atoms, 12 k-points, spin-polarised): 7.0 to 9.4 min each on 16 vCPUs (Intel Xeon).", "r²SCAN single point (21 atoms, 48 k-points, spin-polarised): 46 s on 16 vCPUs (Intel Xeon).", "r²SCAN ΔSCF core-level binding energy from a ground state and a core-hole run, 2 runs (84 atoms, 12 k-points, spin-polarised): 4.5 to 6.1 min each on 16 vCPUs.", "Together these used 8.1 vCPU-hours."]}}